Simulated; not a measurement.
{"formula": "BeAl2O4", "space_group": "Pnma", "property": "the elastic constants, and the bulk, shear and Young's moduli, in HSE06+D3", "method": {"name": "small strains in HSE06, starting from the crystal as relaxed in HSE06+D3", "program": "dft", "run_in": "HSE06+D3", "as_run": ["The DFT code strained the relaxed crystal in HSE06+D3. Its stresses are corrected for a coarse k-mesh by runs of r²SCAN+rVV10."], "in_general": "The crystal is relaxed in HSE06, with D3 dispersion if its ground state is in HSE06+D3 or has layers, chains or molecules, and strained slightly along each independent direction, in its magnetic order. Each cell's atoms are relaxed on a coarse k-mesh, and r²SCAN's change of stress on a fine one corrects for that, except in magnetic, correlated or nearly gapless insulators. The moduli are Hill's means at 0 K. The DFT code relaxes the crystal and each strained cell's atoms, and gives the stresses. Our own scripts combine them and fit the constants."}, "notes": ["The DFT code strained the relaxed crystal in HSE06+D3. Its stresses are corrected for a coarse k-mesh by runs of r²SCAN+rVV10."], "values": {"bulk_modulus_in_HSE06+D3_in_GPa": 247, "shear_modulus_in_HSE06+D3_in_GPa": 171, "Young's_modulus_in_HSE06+D3_in_GPa": 417}, "structure": {"cell": {"a": 9.319, "b": 5.427, "c": 4.389}, "sites": [["Be", "4c", 0.0926, 0.25, 0.4318], ["Al", "4a", 0, 0, 0], ["Al", "4c", 0.2723, 0.25, 0.9946], ["O", "4c", 0.0903, 0.25, 0.7857], ["O", "4c", 0.4331, 0.25, 0.2408], ["O", "8d", 0.1636, 0.0156, 0.2561]], "relaxed_in": "HSE06+D3", "starting_structure": "a measured one from the Crystallography Open Database"}, "notes_on_the_results": {"notes": ["Elastic constants in GPa (atoms relaxed under strains of about 1%, x along a and y in the plane of a and b): C₁₁ = 464, C₁₂ = 132, C₁₃ = 117, C₂₂ = 490, C₂₃ = 112, C₃₃ = 553, C₄₄ = 156, C₅₅ = 164, C₆₆ = 159.", "A polycrystal, by Hill's mean: bulk modulus 247 GPa, shear modulus 171 GPa, Young's modulus 417 GPa, Poisson's ratio 0.22.", "Held at the hybrid's lattice and not its own, and with its atoms relaxed, r²SCAN+rVV10 gives a bulk modulus of 259 GPa and a shear modulus of 173 GPa."]}, "run_times": {"this_calculation": ["r²SCAN+rVV10 relaxation in a fixed cell for the elastic constants, 7 runs (28 atoms, 80 k-points): from 35 s (6 steps) to 85 s (5 steps) on 16 vCPUs (Intel Xeon), summing to 7.7 min.", "HSE06+D3 relaxation in a fixed cell for the elastic constants, 6 runs (28 atoms, 18 k-points, 4 steps): 76 s to 3.5 min each on 16 vCPUs (Intel Xeon), summing to 12 min.", "r²SCAN+rVV10 single point for the elastic constants, 6 runs (28 atoms, 18 k-points): 9 to 26 s each on 4 vCPUs (Intel Xeon), summing to 78 s.", "r²SCAN+rVV10 single point for the elastic constants, 6 runs (28 atoms, 80 k-points): 9 to 13 s each on 16 vCPUs (Intel Xeon), summing to 72 s.", "Together these used 5.8 vCPU-hours."]}}